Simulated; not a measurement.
{"formula": "BaCuFeF7", "space_group": "C2", "property": "Bader charges", "method": {"name": "r²SCAN+U (U = 3 eV on Cu and 2.5 eV on Fe), with Bader's analysis of the density", "program": "our DFT code", "known_error": "In our tests on over 100 crystals, our DFT code's and VASP's mean charges of an element differed by 0.01 e in the median, and by about 0.3 e at most, in perchlorates, where our DFT code's match a calculation with all the electrons."}, "notes": ["A Bader charge is not an oxidation state: in a salt it's usually smaller, and in an alloy it also counts how the atoms share the space.", "Our own script averages the atoms' charges, and gives any maximum of the density on a bond between two like atoms of a non-metal or metalloid to those atoms.", "The remaining notes are on the crystal's structure and ground state.", "In our tests on five chlorides and bromides, the gap in r²SCAN with a U was up to 1.5 eV too narrow. We have tested no fluoride, whose gap may be several eV too narrow.", "r²SCAN+U can choose the wrong magnetic order, or give one to a crystal that really has none.", "Where Cu is beyond divalent, the gap and the moments can be false: r²SCAN with a U gave both to LaCuO₃, whose films are paramagnetic metals (Wang et al., arXiv:2504.07369, 2025)."], "values": {"mean_charges_e": {"Ba": 1.78, "Cu": 1.45, "Fe": 2.13, "F": -0.77}, "mean_basin_volumes_Å3": {"Ba": 23.3, "Cu": 8.8, "Fe": 7.2, "F": 13.1}}, "structure": {"cell": {"a": 10.688, "b": 9.943, "c": 5.63, "beta": 118.66}, "sites": [["Ba", "2a", 0, 0, 0], ["Ba", "2b", 0, 0.3686, 0.5], ["Cu", "4c", 0.1846, 0.7863, 0.6284], ["Fe", "4c", 0.1916, 0.5754, 0.1385], ["F", "2a", 0, 0.4905, 0], ["F", "2b", 0, 0.8662, 0.5], ["F", "4c", 0.1211, 0.6239, 0.7636], ["F", "4c", 0.125, 0.1416, 0.7621], ["F", "4c", 0.1306, 0.7375, 0.2358], ["F", "4c", 0.1328, 0.2261, 0.2664], ["F", "4c", 0.2456, 0.4786, 0.4742], ["F", "4c", 0.2511, 0.9068, 0.9762]], "relaxed_in": "r²SCAN+U (U = 3 eV on Cu and 2.5 eV on Fe)", "starting_structure": "a calculated one from the Alexandria database"}, "ground_state": {"method": "r²SCAN+U", "program": "our DFT code", "energy_above_hull_meV_per_atom": 0, "magnetic_order": "antiferromagnetic"}, "run_times": {"this_property": ["Our DFT code, r²SCAN+U single point with Bader charges (40 atoms, 84 k-points, spin-polarised): 2.9 min on 16 vCPUs (AMD EPYC)."]}}